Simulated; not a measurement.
{"formula": "NaC2N3", "space_group": "P2_1/c", "property": "relaxed structure and formation energy", "method": {"name": "r²SCAN", "program": "dft", "known_error": "On compounds other than oxides and halides in our tests, it missed measured formation enthalpies by 0.06 eV per atom and volumes by 1.6% on average. Its competing phases and elements may have used any of our builds. Put on one zero, their energies agreed within 0.13 meV per atom in nine of ten, but about one magnetic run in fifty ended in another state."}, "notes": ["A learned potential took the relaxation's first steps, and DFT finished it. No distortion of lower symmetry was looked for, except any that an order of spins or orbitals brings, so the crystal may be unstable against one.", "The hull is built from a list of measured and predicted phases of these elements, in the same method. Most of those were relaxed by a learned potential and then loosely by DFT, which in a few left the potential's cell as it was.", "A label such as Na1 counts that element's sites, in the structure's order.", "The formation energy is relative to bcc Na, graphite and N₂ molecules.", "The relaxed crystal is itself among the listed phases, one from the Materials Project.", "The gap in r²SCAN is typically 20 to 30% too narrow, by our tests."], "structure": {"cell": {"a": 3.532, "b": 23.23, "c": 11.024, "beta": 98.72}, "sites": [["Na", "4e", 0.117, 0.0106, 0.3535], ["Na", "4e", 0.2385, 0.6128, 0.5723], ["Na", "4e", 0.3382, 0.2439, 0.5094], ["C", "4e", 0.0761, 0.2077, 0.7682], ["C", "4e", 0.2088, 0.7053, 0.2729], ["C", "4e", 0.2989, 0.029, 0.1211], ["C", "4e", 0.3754, 0.6474, 0.1232], ["C", "4e", 0.4421, 0.0944, 0.5308], ["C", "4e", 0.47, 0.6176, 0.3225], ["N", "4e", 0.0585, 0.7454, 0.8133], ["N", "4e", 0.2005, 0.5171, 0.6459], ["N", "4e", 0.2135, 0.1725, 0.8378], ["N", "4e", 0.2279, 0.6983, 0.1526], ["N", "4e", 0.3238, 0.0519, 0.569], ["N", "4e", 0.3385, 0.6676, 0.3617], ["N", "4e", 0.4011, 0.0794, 0.0878], ["N", "4e", 0.4251, 0.6422, 0.0042], ["N", "4e", 0.4801, 0.6043, 0.2036]], "relaxed_in": "r²SCAN", "before_relaxation": {"source": "a calculated one from the Materials Project", "space_group": "P2_1/c", "cell": {"a": 3.506, "b": 23.284, "c": 10.985, "beta": 99.2}, "sites": [["Na", "4e", 0.1096, 0.0111, 0.3535], ["Na", "4e", 0.2512, 0.613, 0.5739], ["Na", "4e", 0.3226, 0.2434, 0.5067], ["C", "4e", 0.0597, 0.2075, 0.7649], ["C", "4e", 0.2219, 0.7052, 0.2754], ["C", "4e", 0.2913, 0.0282, 0.1206], ["C", "4e", 0.3807, 0.6473, 0.1239], ["C", "4e", 0.4438, 0.0944, 0.5315], ["C", "4e", 0.4802, 0.617, 0.324], ["N", "4e", 0.0752, 0.7454, 0.8167], ["N", "4e", 0.1966, 0.518, 0.6467], ["N", "4e", 0.1978, 0.172, 0.8349], ["N", "4e", 0.2371, 0.6984, 0.1541], ["N", "4e", 0.3277, 0.0516, 0.5697], ["N", "4e", 0.3524, 0.6672, 0.3643], ["N", "4e", 0.3894, 0.0786, 0.0861], ["N", "4e", 0.4265, 0.6422, 0.004], ["N", "4e", 0.4854, 0.604, 0.2041]]}}, "values": {"formation_energy_eV_per_atom": -0.209, "energy_above_hull_meV_per_atom": 37, "cohesive_energy_eV_per_atom": 5.32, "band_gap_eV": 3.93, "gap_is_direct": true, "least_direct_gap_eV": 3.93, "density_g_per_cm3": 1.98, "volume_Å3_per_atom": 12.42, "magnetic_order": "none", "dimensions_of_bonding": 3, "is_polar": false, "nearest_neighbours_Å": {"C–N": 1.17, "Na–N": 2.38}, "neighbours": {"Na1": "6 N at 2.38 to 3.03 Å [NaN₆ octahedron, uneven bonds, angles 76 to 111°; 2 more N at 3.61 to 3.69 Å]", "Na2": "6 N at 2.38 to 2.76 Å", "Na3": "7 N at 2.52 to 2.74 Å", "C1, C3 and C5": "2 N at 1.17 to 1.30 Å (176 to 177° apart)", "C2, C4 and C6": "3 N at 1.34 to 1.36 Å", "N1, N4 and N6": "2 C at 1.29 to 1.36 Å (115 to 117° apart) and 2 Na at 2.57 to 2.74 Å", "N2": "1 C at 1.17 Å and 2 Na at 2.38 and 2.44 Å", "N3 and N5": "1 C at 1.17 to 1.18 Å and 3 Na at 2.38 to 2.70 Å", "N7": "2 C at 1.30 and 1.36 Å (117° apart) and 2 Na at 2.45 and 2.76 Å", "N8": "2 C at 1.29 and 1.36 Å (118° apart) and 1 Na at 2.52 Å", "N9": "2 C at 1.35 Å (115° apart) and 2 Na at 2.73 and 3.03 Å"}, "shortest_distances_of_other_pairs_Å": {"Na–C": 2.77, "Na–Na": 3.49}, "lowest_mixture_of_other_formulas": [{"formula": "Na2CN2", "space_group": "C2/m", "share_of_atoms": 0.417, "formation_energy_eV_per_atom": -0.58, "structure_is_from": "the Materials Project"}, {"formula": "N2", "space_group": "Pa-3", "share_of_atoms": 0.333, "formation_energy_eV_per_atom": -0.016, "structure_is_from": "the Materials Project"}, {"formula": "C", "share_of_atoms": 0.25}], "energy_above_that_mixture_meV_per_atom": 37}, "measured": ["Measured: volume 12.49 Å³/atom (295 K, diffraction)."], "notes_on_the_results": {"notes": ["Its formula gives only the ratio of its atoms. Judged by their distances, some form C6N9 groups.", "Through its 6 N, Na1 shares edges with 4 Na, and a corner with 1 Na (Na–N–Na 126°). Through its 6 N, Na2 shares edges with 3 Na, and corners with 2 Na (Na–N–Na 100 to 126°). Through its 7 N, Na3 shares edges with 3 Na, and a corner with 1 Na. That count leaves out C.", "Learned potentials relaxed some other structures of this formula and put them higher, and DFT didn't calculate them, so one may still be lower. Of those with another symmetry than this one, the nearest is in space group Pnma, and is estimated to lie about 105 meV per atom higher.", "No moments survive from a start with parallel spins.", "The band gap is direct, at the zone-boundary point k = (0, 0.5, 0.5). The conduction bands are as low at Γ, to within 0.01 eV. Here k is in the reciprocal axes of the conventional cell."]}, "run_times": {"relaxation_and_ground_state": ["The learned potential PET-MAD, first guess at the structure, which DFT may not use (72 atoms): 31 s on 4 vCPUs (AMD EPYC).", "r²SCAN single point, 2 runs (72 atoms): 19 s (48 k-points) and 26 s (12 k-points, spin-polarised) on 16 vCPUs.", "r²SCAN relaxation (72 atoms, 12 k-points, 9 steps): 22 s on 16 vCPUs (Intel Xeon).", "r²SCAN single point with band energies, 2 runs (72 atoms, 12 k-points): 32 s (bands at 28 k-points) and 40 s (bands at 68 k-points) on 16 vCPUs.", "Together these used 39 vCPU-minutes."]}}